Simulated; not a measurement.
{"material": "amorphous Y₀.₉Ga₀.₁O₁.₅ on monolayer MoS₂", "family": "amorphous insulators on monolayer channels", "design": {"channel": "MoS2", "host": "Y", "guest": "Ga", "share": 0.1, "nitrogen": 0}, "what": "one periodic stack of amorphous Y₀.₉Ga₀.₁O₁.₅ and monolayer MoS₂, with two interfaces", "formula": "Ga4Mo12Y40H8O70S24", "method": "A stack is periodic, with one perfect trigonal prismatic sheet of 12 formula units between the two faces of a film of the insulator. The film was melted and quenched alone by the learned potential PET-MAD, with every mass set to 25 u, and four hydrogens on each face, which extra anions balance (two H₂O in an oxide). Restraints kept it within 21 Å, the anions apart, and each hydrogen on an anion near its face. That potential, with D3's dispersion, laid the sheet on the film and set the stack's height. Then r²SCAN+rVV10 relaxed its atoms for up to about eight steps at Γ, and r²SCAN at one other k-point lined up the sheet and the film's middle by the potentials at their atoms. The insulator's edges are medians over 6 cells of the glass alone, which PET-MAD quenched and r²SCAN relaxed. They are from PBE0 with 1/ε∞ of exact exchange, in one snapshot of PET-MAD's zero-point and 300 K vibrations. The sheet is cut from the 2H crystal, as r²SCAN+rVV10 relaxes that. Its edges are the free sheet's in HSE06, each moved as spin–orbit coupling moves r²SCAN's. The code is our DFT code, but for the crystal, the spin–orbit shifts and the glass's ε∞, which are VASP's.", "check_against_measurements": {"summary": "This method failed its check, against 20 barriers for holes by photoemission on MoS₂ and WS₂ of one or more layers. A change of insulator was 1.31 eV off (root mean square), where 0.5 was allowed and predicting no change gives 1.28. The values were 1.0 eV off, and the worst, one each of TiO₂ and ZnO, 2.5 eV. Three changes of channel on silica were 0.95 eV off, against 0.57. Six conduction edges by internal photoemission were from 0.4 eV too low to 1.4 eV too high. These figures are from before hydrogen was tethered to the anions in the melt. The channel's gap, which the barrier for electrons subtracts, is unchecked, as are the density, the permittivity and the bonds.", "properties": {}}, "caveats": ["The barriers rest on the dipoles of the film's faces, which the potential and the assumed amount of hydrogen set, and the standard errors leave that out. The potential feels no long-range field, and nothing keeps a film unpolarised. So a stack's barriers are for the film's middle, between faces whose own can differ by 2 eV. An insulator that is grown on a sheet may meet it quite differently, and its screening of the sheet's gap isn't included.", "A stack has a gap if r²SCAN gives it over 0.3 eV at its one k-point. The others are averaged in, and the mean is unsound if they are the majority.", "By our own rule, a cell is partly crystallised if its cations' strongest Bragg peak is over half a perfect crystal's. Glassy ones have 0.15 to 0.4 of it, and some lie between.", "The hybrid's gaps of these glasses can miss those of real films by about 2 eV either way. Silica's is 9.9 eV against a measured 8.9 (Afanas'ev and Stesmans, 2000).", "The quick quench leaves defects in some films, such as molecules of water, or silicon with under four anions."], "this_stack": {"electron_barrier_ev": 3.423, "hole_barrier_ev": 0.165, "r2scan_gap_at_one_k_point_ev": 1.192}, "mean_of_all_stacks": {"electron_barrier_ev": 3.301, "hole_barrier_ev": 0.289, "percent_with_a_gap": 100.0}, "partly_crystallised": false, "strongest_bragg_peak_of_the_cations": 0.297, "closest_pair_across_without_hydrogen": {"atoms": "S–O", "angstrom": 2.76}, "hydrogens_on_no_anion": 0, "oxygens_with_two_or_more_hydrogens": 0, "quench_ps": 14.7, "structure_from_learned_potential": {"lattice_angstrom": [[11.0, 0.0, 0.0], [-5.5, 9.526, 0.0], [0.0, 0.0, 23.783]], "sites_fractional": [["Mo", 0.1584, 0.6393, 0.0545], ["S", 0.8244, 0.3062, 0.9895], ["S", 0.8238, 0.3055, 0.1189], ["Mo", 0.3244, 0.9727, 0.0548], ["S", 0.9919, 0.6389, 0.989], ["S", 0.9918, 0.6366, 0.1197], ["Mo", 0.1565, 0.1365, 0.0548], ["S", 0.8239, 0.8035, 0.9896], ["S", 0.8246, 0.8052, 0.121], ["Mo", 0.3246, 0.4718, 0.0557], ["S", 0.991, 0.1367, 0.9891], ["S", 0.9906, 0.1372, 0.1193], ["Mo", 0.4886, 0.8045, 0.0562], ["S", 0.1594, 0.4725, 0.989], ["S", 0.1576, 0.4726, 0.12], ["Mo", 0.4925, 0.3056, 0.0555], ["S", 0.1577, 0.9714, 0.9893], ["S", 0.1589, 0.9731, 0.1202], ["Mo", 0.6591, 0.6371, 0.0557], ["S", 0.3244, 0.3039, 0.991], ["S", 0.3237, 0.3042, 0.1206], ["Mo", 0.8237, 0.9702, 0.0547], ["S", 0.4933, 0.6393, 0.9913], ["S", 0.4921, 0.6392, 0.1208], ["Mo", 0.6561, 0.1382, 0.0545], ["S", 0.3251, 0.8062, 0.9897], ["S", 0.3226, 0.806, 0.1209], ["Mo", 0.8244, 0.4727, 0.0545], ["S", 0.4909, 0.1399, 0.9893], ["S", 0.4913, 0.1387, 0.1205], ["Mo", 0.9916, 0.8045, 0.055], ["S", 0.6578, 0.4715, 0.9899], ["S", 0.6585, 0.471, 0.1208], ["Mo", 0.9917, 0.3045, 0.0541], ["S", 0.6531, 0.9673, 0.9909], ["S", 0.6576, 0.9733, 0.1206], ["Y", 0.127, 0.018, 0.5048], ["O", 0.6253, 0.0655, 0.6641], ["O", 0.4229, 0.6759, 0.8605], ["O", 0.6199, 0.664, 0.4757], ["O", 0.9523, 0.0589, 0.5201], ["Y", 0.2215, 0.3282, 0.4066], ["Ga", 0.729, 0.3869, 0.282], ["Y", 0.2793, 0.6582, 0.5358], ["O", 0.7319, 0.0678, 0.7742], ["O", 0.6481, 0.9675, 0.5517], ["Y", 0.8457, 0.1407, 0.6932], ["O", 0.0235, 0.8728, 0.7213], ["Y", 0.1819, 0.4164, 0.275], ["O", 0.0058, 0.2776, 0.448], ["O", 0.2392, 0.2524, 0.5092], ["Y", 0.7939, 0.4478, 0.7309], ["O", 0.1197, 0.7181, 0.7855], ["Y", 0.9665, 0.778, 0.8031], ["O", 0.7265, 0.1413, 0.3676], ["O", 0.3456, 0.2755, 0.8473], ["Y", 0.8938, 0.6012, 0.513], ["O", 0.2351, 0.6399, 0.2637], ["Y", 0.5722, 0.9126, 0.8553], ["O", 0.6506, 0.4293, 0.5226], ["O", 0.8145, 0.5189, 0.4277], ["Y", 0.55, 0.2918, 0.8405], ["O", 0.5939, 0.3153, 0.3435], ["O", 0.4826, 0.4224, 0.6124], ["O", 0.0891, 0.0791, 0.4113], ["Y", 0.453, 0.2265, 0.6614], ["O", 0.1593, 0.9814, 0.5969], ["O", 0.2922, 0.5124, 0.4733], ["O", 0.5147, 0.0782, 0.8419], ["O", 0.6743, 0.2045, 0.2586], ["Y", 0.3723, 0.5133, 0.6597], ["Y", 0.4415, 0.4629, 0.5195], ["Y", 0.4925, 0.4423, 0.3224], ["O", 0.6259, 0.6771, 0.3443], ["Y", 0.1264, 0.0285, 0.324], ["O", 0.4543, 0.4028, 0.4225], ["O", 0.7686, 0.6403, 0.7551], ["O", 0.0202, 0.1415, 0.744], ["O", 0.6965, 0.3643, 0.6408], ["O", 0.3193, 0.8138, 0.6104], ["Y", 0.2845, 0.8487, 0.4161], ["O", 0.4201, 0.5202, 0.2444], ["O", 0.3289, 0.0179, 0.7017], ["O", 0.423, 0.8063, 0.4698], ["O", 0.743, 0.8518, 0.8315], ["O", 0.7825, 0.0982, 0.8922], ["O", 0.9087, 0.2545, 0.6062], ["O", 0.3378, 0.527, 0.3486], ["Y", 0.795, 0.7679, 0.2681], ["O", 0.4684, 0.6622, 0.5767], ["Ga", 0.9335, 0.0851, 0.441], ["Y", 0.8233, 0.1283, 0.287], ["O", 0.5979, 0.7132, 0.6846], ["O", 0.9378, 0.8075, 0.3388], ["O", 0.2259, 0.8784, 0.5035], ["O", 0.4674, 0.8554, 0.3601], ["Y", 0.7568, 0.842, 0.5315], ["Y", 0.0878, 0.6936, 0.3016], ["O", 0.9233, 0.3596, 0.7159], ["O", 0.2698, 0.2584, 0.3168], ["O", 0.0564, 0.9908, 0.8446], ["Y", 0.0652, 0.2959, 0.5371], ["O", 0.4628, 0.1276, 0.5795], ["Y", 0.6897, 0.1852, 0.5756], ["Y", 0.4691, 0.6707, 0.4166], ["Y", 0.4631, 0.7335, 0.2871], ["O", 0.2796, 0.2683, 0.685], ["Y", 0.173, 0.7901, 0.6947], ["Ga", 0.6647, 0.48, 0.5961], ["O", 0.7211, 0.2266, 0.4855], ["O", 0.5664, 0.2796, 0.7488], ["O", 0.1719, 0.4041, 0.8346], ["O", 0.7942, 0.445, 0.8297], ["Y", 0.6208, 0.0183, 0.4485], ["Y", 0.3516, 0.4646, 0.8885], ["O", 0.911, 0.4725, 0.3067], ["O", 0.5744, 0.5228, 0.8585], ["O", 0.0383, 0.5356, 0.5433], ["O", 0.0328, 0.2992, 0.34], ["Y", 0.5407, 0.8506, 0.6301], ["Y", 0.5888, 0.6776, 0.7788], ["Y", 0.0959, 0.0573, 0.6702], ["O", 0.9871, 0.278, 0.2247], ["Y", 0.7945, 0.7155, 0.4081], ["Y", 0.9411, 0.4083, 0.3918], ["O", 0.3796, 0.5081, 0.7551], ["Y", 0.8218, 0.7499, 0.6715], ["Y", 0.0329, 0.4764, 0.64], ["Y", 0.5148, 0.0863, 0.3299], ["O", 0.6757, 0.8894, 0.261], ["O", 0.9652, 0.0245, 0.2643], ["O", 0.6875, 0.5245, 0.262], ["O", 0.9277, 0.8053, 0.4849], ["O", 0.225, 0.6087, 0.6945], ["O", 0.207, 0.4529, 0.5965], ["O", 0.7643, 0.9252, 0.4341], ["Y", 0.5207, 0.0429, 0.7491], ["Y", 0.5991, 0.3159, 0.4403], ["Ga", 0.3081, 0.9553, 0.5737], ["O", 0.0096, 0.7935, 0.2369], ["O", 0.9544, 0.6221, 0.668], ["O", 0.46, 0.8247, 0.7701], ["Y", 0.2565, 0.6176, 0.7884], ["O", 0.8711, 0.9615, 0.6451], ["Y", 0.9002, 0.0695, 0.8247], ["O", 0.2604, 0.9344, 0.3294], ["O", 0.4632, 0.0822, 0.4205], ["O", 0.1139, 0.6384, 0.3906], ["Y", 0.2342, 0.2891, 0.7753], ["O", 0.7849, 0.6696, 0.5843], ["H", 0.9949, 0.0648, 0.2274], ["H", 0.4569, 0.509, 0.2094], ["H", 0.04, 0.8056, 0.1985], ["H", 0.9522, 0.3171, 0.1972], ["H", 0.8604, 0.4206, 0.8447], ["H", 0.7717, 0.1781, 0.8992], ["H", 0.6523, 0.5954, 0.8791], ["H", 0.1509, 0.0457, 0.8589]]}, "structure_after_r2scan": {"lattice_angstrom": [[11.0, 0.0, 0.0], [-5.5, 9.526, 0.0], [0.0, 0.0, 23.783]], "sites_fractional": [["Mo", 0.1642, 0.6297, 0.0543], ["S", 0.829, 0.2957, 0.9883], ["S", 0.8294, 0.2954, 0.1191], ["Mo", 0.3299, 0.9631, 0.0548], ["S", 0.9971, 0.6296, 0.9884], ["S", 0.9968, 0.6277, 0.1197], ["Mo", 0.1615, 0.1281, 0.0541], ["S", 0.8293, 0.794, 0.9886], ["S", 0.8296, 0.7963, 0.1205], ["Mo", 0.33, 0.4626, 0.0556], ["S", 0.9951, 0.1274, 0.9878], ["S", 0.995, 0.1282, 0.1192], ["Mo", 0.4954, 0.7962, 0.0561], ["S", 0.1647, 0.4631, 0.9886], ["S", 0.1622, 0.462, 0.1201], ["Mo", 0.4973, 0.2959, 0.0551], ["S", 0.1632, 0.962, 0.9886], ["S", 0.1632, 0.9634, 0.1201], ["Mo", 0.6642, 0.6281, 0.0552], ["S", 0.3302, 0.2958, 0.9897], ["S", 0.3287, 0.2943, 0.1207], ["Mo", 0.8282, 0.9613, 0.0538], ["S", 0.4987, 0.631, 0.991], ["S", 0.4978, 0.6298, 0.1209], ["Mo", 0.6623, 0.1286, 0.0541], ["S", 0.331, 0.7972, 0.9891], ["S", 0.3281, 0.7959, 0.1213], ["Mo", 0.8299, 0.4622, 0.0541], ["S", 0.496, 0.1296, 0.9888], ["S", 0.4972, 0.1291, 0.1207], ["Mo", 0.9966, 0.7956, 0.0545], ["S", 0.663, 0.4615, 0.9888], ["S", 0.6642, 0.4614, 0.1209], ["Mo", 0.9962, 0.2949, 0.0536], ["S", 0.6583, 0.9587, 0.9895], ["S", 0.6638, 0.964, 0.1208], ["Y", 0.1199, 0.0196, 0.5066], ["O", 0.6293, 0.0719, 0.6659], ["O", 0.417, 0.6854, 0.8657], ["O", 0.6146, 0.6647, 0.4747], ["O", 0.9451, 0.0597, 0.5203], ["Y", 0.2177, 0.3288, 0.4081], ["Ga", 0.7248, 0.3877, 0.2821], ["Y", 0.2769, 0.6606, 0.5351], ["O", 0.7341, 0.0628, 0.7757], ["O", 0.6464, 0.9718, 0.5522], ["Y", 0.8507, 0.1433, 0.6942], ["O", 0.0223, 0.8686, 0.725], ["Y", 0.1797, 0.4129, 0.2764], ["O", 0.001, 0.2791, 0.4478], ["O", 0.2337, 0.2544, 0.508], ["Y", 0.796, 0.4538, 0.7258], ["O", 0.1167, 0.7129, 0.7859], ["Y", 0.9536, 0.7554, 0.8045], ["O", 0.7228, 0.1414, 0.3669], ["O", 0.3549, 0.2869, 0.847], ["Y", 0.8921, 0.6027, 0.5129], ["O", 0.2309, 0.6375, 0.2631], ["Y", 0.5713, 0.9164, 0.8553], ["O", 0.6487, 0.4341, 0.5219], ["O", 0.8127, 0.5213, 0.4276], ["Y", 0.5618, 0.3118, 0.8376], ["O", 0.5912, 0.3161, 0.343], ["O", 0.4798, 0.4253, 0.6117], ["O", 0.0846, 0.0796, 0.412], ["Y", 0.4533, 0.231, 0.6608], ["O", 0.1591, 0.9872, 0.5988], ["O", 0.29, 0.5156, 0.4726], ["O", 0.5349, 0.1018, 0.8431], ["O", 0.674, 0.2058, 0.2575], ["Y", 0.3726, 0.5199, 0.659], ["Y", 0.4373, 0.4638, 0.519], ["Y", 0.4872, 0.4414, 0.3235], ["O", 0.6218, 0.6778, 0.3434], ["Y", 0.1217, 0.0302, 0.3255], ["O", 0.4505, 0.4021, 0.4222], ["O", 0.7603, 0.6401, 0.7512], ["O", 0.0255, 0.1433, 0.7495], ["O", 0.6965, 0.3697, 0.6389], ["O", 0.3134, 0.8153, 0.6106], ["Y", 0.2806, 0.8527, 0.4162], ["O", 0.4166, 0.5191, 0.2435], ["O", 0.3298, 0.0233, 0.7036], ["O", 0.42, 0.8107, 0.4696], ["O", 0.7314, 0.8455, 0.8365], ["O", 0.7864, 0.1067, 0.8931], ["O", 0.9083, 0.2587, 0.6071], ["O", 0.3339, 0.5277, 0.3486], ["Y", 0.7887, 0.7657, 0.2697], ["O", 0.4668, 0.6673, 0.5762], ["Ga", 0.9294, 0.0865, 0.4415], ["Y", 0.8215, 0.1291, 0.2879], ["O", 0.5999, 0.7255, 0.6823], ["O", 0.9342, 0.8085, 0.3389], ["O", 0.221, 0.8818, 0.5036], ["O", 0.4622, 0.8566, 0.3592], ["Y", 0.7485, 0.8407, 0.5306], ["Y", 0.0862, 0.6948, 0.3016], ["O", 0.9247, 0.3636, 0.7159], ["O", 0.2637, 0.2603, 0.3164], ["O", 0.0341, 0.9586, 0.8527], ["Y", 0.0602, 0.298, 0.5374], ["O", 0.4622, 0.1278, 0.5805], ["Y", 0.691, 0.1903, 0.5761], ["Y", 0.4645, 0.6739, 0.4163], ["Y", 0.4584, 0.7315, 0.2874], ["O", 0.2836, 0.2755, 0.687], ["Y", 0.175, 0.7928, 0.6965], ["Ga", 0.6619, 0.4856, 0.5952], ["O", 0.7194, 0.2301, 0.4857], ["O", 0.5716, 0.2865, 0.7476], ["O", 0.1777, 0.4127, 0.8365], ["O", 0.8122, 0.4795, 0.8266], ["Y", 0.6188, 0.0217, 0.4491], ["Y", 0.3578, 0.4746, 0.8882], ["O", 0.9075, 0.4741, 0.3059], ["O", 0.5803, 0.5374, 0.8594], ["O", 0.0363, 0.5364, 0.5428], ["O", 0.0259, 0.297, 0.3395], ["Y", 0.5349, 0.8565, 0.6291], ["Y", 0.5911, 0.6889, 0.7746], ["Y", 0.1046, 0.0594, 0.6763], ["O", 0.9837, 0.2803, 0.2228], ["Y", 0.7904, 0.7165, 0.4088], ["Y", 0.9382, 0.4107, 0.3917], ["O", 0.3834, 0.5185, 0.756], ["Y", 0.8265, 0.7588, 0.6704], ["Y", 0.0362, 0.4812, 0.6394], ["Y", 0.5112, 0.0855, 0.3294], ["O", 0.6711, 0.8879, 0.2596], ["O", 0.9621, 0.0247, 0.2643], ["O", 0.6787, 0.5219, 0.2601], ["O", 0.9228, 0.8061, 0.4849], ["O", 0.2282, 0.6139, 0.695], ["O", 0.2071, 0.4563, 0.5959], ["O", 0.76, 0.9267, 0.434], ["Y", 0.5272, 0.053, 0.7499], ["Y", 0.5977, 0.3182, 0.44], ["Ga", 0.3042, 0.9578, 0.5737], ["O", 0.9973, 0.7825, 0.2355], ["O", 0.9572, 0.6268, 0.6672], ["O", 0.4579, 0.8324, 0.7724], ["Y", 0.2571, 0.6229, 0.7898], ["O", 0.8847, 0.9742, 0.6499], ["Y", 0.8983, 0.0591, 0.8266], ["O", 0.2547, 0.9348, 0.3291], ["O", 0.462, 0.0842, 0.4196], ["O", 0.1114, 0.6399, 0.39], ["Y", 0.2391, 0.2996, 0.7762], ["O", 0.7824, 0.6747, 0.5841], ["H", 0.9895, 0.0612, 0.2266], ["H", 0.472, 0.5088, 0.2147], ["H", 0.0181, 0.7807, 0.1964], ["H", 0.9419, 0.3337, 0.2094], ["H", 0.8786, 0.4517, 0.8388], ["H", 0.7647, 0.1792, 0.8838], ["H", 0.6549, 0.6237, 0.8751], ["H", 0.1337, 0.0149, 0.8595]]}, "definitions": "The barrier for holes is the channel's valence edge less the insulator's, and that for electrons is the insulator's conduction edge less the channel's. By our own rule, the glass's valence edge passes over one filled level for every 20 anions, which in oxides usually puts it 0.2 to 0.7 eV under the highest, and with nitrogen can put it further. Its conduction edge passes over up to as many empty levels that are spread over fewer than ten atoms.", "run_times": ["r²SCAN and HSE06 on the channel in our DFT code, 2 runs (3 to 12 atoms): 8 to 30 s each on 16 vCPUs (AMD EPYC, Intel Xeon).", "melt, quench and vibrations of the glass with PET-MAD, 6 runs (100 atoms): 735 to 2,559 s each on 4 vCPUs (AMD EPYC, Intel Xeon).", "r²SCAN relaxation of the glass in our DFT code, 6 runs (100 atoms): 115 to 402 s each on 16 vCPUs (AMD EPYC, Intel Xeon).", "levels of the glass in our DFT code, once with HSE06 and twice with dielectric-dependent PBE0, 6 runs (100 atoms): 218 to 368 s each on 16 vCPUs (AMD EPYC).", "melt and quench of the film with PET-MAD, 16 runs (122 atoms): 1,410 to 2,651 s each on 4 vCPUs (AMD EPYC).", "relaxation of the sheet on the film with PET-MAD and D3, 16 runs (158 atoms): 392 to 1,080 s each on 4 vCPUs (AMD EPYC).", "r²SCAN+rVV10 relaxation of the stack in our DFT code, 16 runs (158 atoms): 68 to 136 s each on 16 vCPUs (AMD EPYC, Intel Xeon)."]}